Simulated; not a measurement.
{"formula": "Hf2Se3", "space_group": "Cc", "property": "Bader charges", "method": {"name": "r²SCAN, with Bader's analysis of the density", "program": "our DFT code", "known_error": "In our tests on over 100 crystals, our DFT code's and VASP's mean charges of an element differed by 0.01 e in the median, and by about 0.3 e at most, in perchlorates, where our DFT code's match a calculation with all the electrons."}, "notes": ["Sites are numbered by element in the order of the structure's list, and are given only where an element's atoms differ by 0.05 e or more.", "A Bader charge is not an oxidation state: in a salt it's usually smaller, and in an alloy it also counts how the atoms share the space.", "Our own script averages the atoms' charges, and gives any maximum of the density on a bond between two like atoms of a non-metal or metalloid to those atoms.", "Electrons between the atoms, as in an electride, count as an atom's unless the density has a maximum there.", "The values leave out spin–orbit coupling."], "caution": "The crystal's structure or ground state is in some doubt; see the notes after the results.", "structure": {"cell": {"a": 11.178, "b": 6.45, "c": 13.072, "beta": 106.54}, "sites": [["Hf", "4a", 0, 0.0855, 0], ["Hf", "4a", 0.0779, 0.4153, 0.233], ["Hf", "4a", 0.1675, 0.4184, 0.4998], ["Hf", "4a", 0.3261, 0.087, -0.0018], ["Se", "4a", 0.0393, 0.2396, 0.6267], ["Se", "4a", 0.12, 0.0828, 0.3679], ["Se", "4a", 0.2156, 0.2428, 0.1302], ["Se", "4a", 0.2894, 0.4165, 0.8676], ["Se", "4a", 0.3689, 0.2527, 0.6275], ["Se", "4a", 0.4551, 0.0825, 0.3719]], "relaxed_in": "r²SCAN", "starting_structure": "a calculated one from the Materials Project"}, "values": {"mean_charges_e": {"Hf": 1.83, "Se": -1.22}, "charges_of_unlike_sites_e": {"Hf1": 1.84, "Hf2": 1.83, "Hf3": 1.81, "Hf4": 1.86, "Se1": -1.24, "Se2": -1.2, "Se3": -1.26, "Se4": -1.19, "Se5": -1.25, "Se6": -1.19}, "mean_basin_volumes_Å3": {"Hf": 13.9, "Se": 28.4}}, "ground_state": {"method": "r²SCAN", "program": "our DFT code", "energy_above_hull_meV_per_atom": 18, "magnetic_order": "none"}, "notes_on_the_results": {"notes": ["The remaining notes are on the crystal's structure and ground state.", "Learned potentials relaxed some other structures of this formula and put them higher, and DFT didn't calculate them, so one may still be lower."]}, "run_times": {"this_property": ["Our DFT code, r²SCAN single point with Bader charges (20 atoms, 200 k-points): 66 s on 16 vCPUs (AMD EPYC)."]}}